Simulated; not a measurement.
{"formula": "Cd2OS", "space_group": "I-42d", "property": "Seebeck coefficient against doping and temperature", "of": {"carriers": "holes"}, "method": {"name": "Boltzmann equation at a constant relaxation time, on HSE06's bands with spin–orbit coupling", "program": "The DFT code and BoltzTraP2 26.3.1", "known_error": "In our tests on 16 doped crystals with gaps under 1 eV in r²SCAN, it missed 66 measured coefficients by 20 μV/K in the median, and nine in ten by under 70. Our tests had bands that were fitted to HSE06's levels at fewer k-points."}, "notes": ["Each mass is that of one parabolic band with as many holes and the same conductivity or Seebeck coefficient.", "The values without an axis are for grains of all orientations side by side.", "While one sign of carrier conducts, the coefficient depends on how the relaxation time changes with energy, and not on its length. The second set of values has scattering in proportion to the density of states, which in doped crystals missed measurements by more, nearly always falling short, and sometimes had the wrong sign.", "Doping only moves the Fermi level in the static crystal's bands, which is crude at 10²¹ per cm³. Phonon drag and polarons are left out, and whether the crystal can be so doped or so heated isn't calculated.", "The remaining notes are on the crystal's structure and ground state.", "The gap of an oxide of Zn, Cd, In or tetravalent Sn in r²SCAN is often half the real one."], "values": {"net_doping_per_cm3": [1e+18, 1e+19, 1e+20, 1e+21], "seebeck_coefficient_microvolt_per_K": {"300 K": [524, 331, 167, 77], "600 K": [674, 477, 289, 147], "900 K": [757, 562, 368, 196]}, "seebeck_coefficient_with_scattering_by_density_of_states_microvolt_per_K": {"300 K": [435, 241, 79, 20], "600 K": [560, 362, 177, 52], "900 K": [534, 442, 251, 95]}, "seebeck_coefficient_by_axis_microvolt_per_K": {"a": {"300 K": [574, 379, 204, 82], "600 K": [704, 506, 314, 151], "900 K": [770, 576, 380, 198]}, "c": {"300 K": [496, 302, 136, 69], "600 K": [642, 445, 261, 140], "900 K": [740, 544, 352, 193]}}, "conductivity_over_relaxation_time_1e18_per_ohm_m_s": {"300 K": [0.026, 0.26, 2.1, 15], "600 K": [0.018, 0.18, 1.7, 14], "900 K": [0.014, 0.14, 1.4, 13]}, "conductivity_over_relaxation_time_by_axis_1e18_per_ohm_m_s": {"a": {"300 K": [0.014, 0.14, 1.4, 14], "600 K": [0.014, 0.14, 1.4, 13], "900 K": [0.012, 0.12, 1.2, 11]}, "c": {"300 K": [0.05, 0.48, 3.5, 17], "600 K": [0.026, 0.26, 2.4, 16], "900 K": [0.019, 0.19, 1.8, 15]}}, "undoped_seebeck_coefficient_microvolt_per_K": {"900 K": -616}, "undoped_seebeck_coefficient_with_scattering_by_density_of_states_microvolt_per_K": {"900 K": -722}, "undoped_seebeck_coefficient_by_axis_microvolt_per_K": {"a": {"900 K": -638}, "c": {"900 K": -575}}, "undoped_conductivity_over_relaxation_time_1e18_per_ohm_m_s": {"900 K": 0.002}, "undoped_conductivity_over_relaxation_time_by_axis_1e18_per_ohm_m_s": {"a": {"900 K": 0.0019}, "c": {"900 K": 0.002}}, "undoped_carriers_of_each_sign_per_cm3": {"900 K": 1.2e+16}, "fermi_level_below_the_valence_band_top_eV": {"300 K": [-0.09, -0.03, 0.04, 0.17], "600 K": [-0.26, -0.14, -0.02, 0.14], "900 K": [-0.47, -0.29, -0.11, 0.1]}, "conductivity_mass_in_electron_masses": {"300 K": [1.1, 1.1, 1.3, 1.9], "600 K": [1.6, 1.6, 1.7, 2.0], "900 K": [2.0, 2.0, 2.0, 2.2]}, "seebeck_mass_in_electron_masses": {"300 K": [1.3, 1.3, 1.5, 2.7], "600 K": [2.0, 2.0, 2.2, 3.0], "900 K": [2.6, 2.6, 2.7, 3.1]}, "highest_power_factor_over_relaxation_time_1e10_W_per_m_K2_s": {"300 K": 8.8, "600 K": 30, "900 K": 48}, "doping_at_that_power_factor_per_cm3": {"300 K": 1e+21, "600 K": 1e+21, "900 K": 1e+21}, "seebeck_coefficient_at_that_power_factor_microvolt_per_K": {"300 K": 77, "600 K": 147, "900 K": 196}, "with_a_coefficient_of_at_least_100_microvolt_per_K": {"highest_power_factor_over_relaxation_time_1e10_W_per_m_K2_s": {"300 K": 7.6}, "doping_at_that_power_factor_per_cm3": {"300 K": 4e+20}, "seebeck_coefficient_at_that_power_factor_microvolt_per_K": {"300 K": 101}}, "gap_of_these_bands_eV": 1.33}, "structure": {"cell": {"a": 5.477, "c": 10.806}, "sites": [["Cd", "8d", 0.1973, 0.25, 0.125], ["O", "4a", 0, 0, 0], ["S", "4b", 0, 0, 0.5]], "relaxed_in": "r²SCAN", "starting_structure": "a calculated one from the Alexandria database"}, "ground_state": {"method": "r²SCAN", "program": "dft", "energy_above_hull_meV_per_atom": 72, "magnetic_order": "none"}, "notes_on_the_results": {"notes": ["HSE06's levels were calculated at every k-point. A rough fit to them, from r²SCAN's bands, served only to choose the first of those k-points.", "The bands have a gap of 1.33 eV, against a gap of 0.65 eV in r²SCAN with spin–orbit coupling.", "Within 0.3 eV of their top, the valence bands have maxima at Γ (one valley), at Γ (one valley, 0.19 eV lower) and at Γ (one valley, 0.21 eV lower).", "The sums count the calculated bands' states within 1.2 eV of the band edges, with BoltzTraP2's limit on the Fermi function's argument (fd._FD_XMAX) set to 60. For the second set, our script finds the mean squared velocity at each energy in bins of 0.005 meV, on up to eight randomly shifted k-meshes.", "BoltzTraP2 interpolated the bands from 109 k-points that symmetry leaves distinct, and misses further points near the edges by about 1 meV. As a check, the sums were repeated with those further points in the interpolation, with other random shifts. That changes the given tables of Seebeck coefficients and conductivities by 1% or less, with a coefficient's size taken as at least 86 μV/K and at most 500.", "At 900 K and light doping, the undoped crystal's own electrons and holes shrink the second set's values. Those values then hang on the gap.", "The undoped values hang on the gap, and the coefficient above all on the assumption that electrons and holes have the same relaxation time. At 900 K they hold only for a perfect crystal, since a real one's defects can outnumber so few carriers. At 300 and 600 K so few carriers cross the gap that they aren't given.", "The highest power factor is sought among the dopings of 10¹⁷ to 10²¹ per cm³ that give the coefficient the carriers' own sign, and leave the Fermi level within 0.5 eV of the gap. At 300, 600 and 900 K it is still rising at one of those limits. At 300 K its coefficient is under 100 μV/K in size, so the carriers' own conduction of heat would leave a poor thermoelectric."]}, "run_times": {"this_property": ["r²SCAN+SOC single point with band energies, 5 runs (8 atoms, 147 k-points): from 10 s (bands at 8 k-points) to 19 s (bands at 74 k-points) on 16 vCPUs (AMD EPYC), summing to 69 s.", "r²SCAN+SOC single point with band energies (8 atoms, 147 k-points, bands at 6 k-points): 22 s on 4 vCPUs (AMD EPYC).", "Gaussian-process model of a hybrid's correction to the bands, 3 runs: 2 s each on 4 vCPUs (AMD EPYC), summing to 6 s.", "HSE06+SOC single point with band energies, 2 runs (8 atoms, 3×3×3 k-mesh, light settings): 81 s (bands at 14 k-points) and 1.7 min (bands at 18 k-points) on 16 vCPUs (AMD EPYC).", "HSE06+SOC single point with band energies (8 atoms, 3×3×3 k-mesh, bands at 143 k-points, light settings): 29 min on 16 vCPUs (Intel Xeon).", "BoltzTraP2, band interpolation and Boltzmann transport, 2 runs (8 atoms, 12 bands): 28 s (109 irreducible k-points) and 29 s (137 irreducible k-points) on 4 vCPUs (AMD EPYC).", "BoltzTraP2, band interpolation and search for valleys (8 atoms, 12 bands, 109 irreducible k-points): 9 s on 4 vCPUs (AMD EPYC).", "Together these used 9.1 vCPU-hours."]}}